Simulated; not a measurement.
{"material": "amorphous Si₀.₉Lu₀.₁O₁.₉₅ on GaN", "family": "amorphous insulators on GaN and silicon carbide", "design": {"channel": "GaN", "host": "Si", "guest": "Lu", "share": 0.1, "nitrogen": 0}, "what": "one periodic stack of amorphous Si₀.₉Lu₀.₁O₁.₉₅ and GaN(0001), with two interfaces", "formula": "Ga120Lu4H18N120O87Si36", "method": "Quenched from the melt with the learned potential PET-MAD, and partly relaxed in r²SCAN with the channel's inner planes held. The barriers use this stack's line-up, HSE06 edges for the channel, and dielectric-dependent PBE0 edges for the vibrating glass. The channel is two mirrored halves, whose backs are capped with hydrogen and face each other across a gap.", "check_against_measurements": {"summary": "Barriers for holes were compared with 18 photoemission values from three groups, mostly of simple oxides on GaN. A change of insulator within one group's values was 0.63 eV off, against 1.03 eV for predicting no change, but among the metal oxides alone it was hardly better than predicting no change. Barriers for electrons failed the same check (1.6 eV off, no better than no change), and oxynitrides, the interface's own dipole and the other properties are unchecked.", "properties": {"barrier for holes": {"bar": "missed, with an error in a change of 0.63 eV, where 0.5 was allowed and predicting no change gives 1.03", "least_change_taken_as_resolved": "0.65 eV"}}, "failed": {"barrier for electrons": "an error in a change of 1.63 eV, against a bar of 0.50 and 1.60 for predicting no change"}}, "known_limit": "Against 12 measured cases on GaN and SiC, ten of this method's conduction edges were within about 0.8 eV, as often high as low. MgO's was about 3 eV too low, and that of an oxide of Al and Ti 1.5 eV too high. So a change in the barrier for electrons between insulators was no better than predicting none.", "caveats": ["By our own rule, a cell is partly crystallised if its cations' strongest Bragg peak is over half a perfect crystal's. Glassy ones have 0.15 to 0.4 of it, and some lie between.", "The hybrid's gaps of these glasses can miss those of real films by about 2 eV either way. Silica's is 9.9 eV against a measured 8.9 (Afanas'ev and Stesmans, 2000), and MgO's barriers on GaN are 2.3 eV for holes and 0.1 for electrons, against a measured 1.2 and 2.8 (Supardan and colleagues, 2019)."], "against_photoemission": "This very pair wasn't compared. In the check's SiO₂ on GaN, the barrier for holes is within 0.1 eV of the median of 2 series of measurements (whose values span 1.2 eV). This design may miss by another amount.", "quench_ps": 13.8, "partly_crystallised": false, "strongest_bragg_peak_of_the_cations": 0.218, "barriers_ev": {"electrons": 3.553, "holes": 2.201}, "r2scan_gap_at_one_k_point_ev": 1.648, "largest_force_left_ev_angstrom": 0.061, "structure_from_learned_potential": {"lattice_angstrom": [[9.567, 5.524, 0.0], [-9.567, 5.524, 0.0], [0.0, 0.0, 47.702]], "sites_fractional": [["Ga", 0.9964, 0.498, 0.5876], ["Ga", 0.1708, 0.8396, 0.5848], ["Ga", 0.9966, 0.9993, 0.5881], ["Ga", 0.1627, 0.3362, 0.5874], ["Ga", 0.3295, 0.6724, 0.587], ["Ga", 0.3321, 0.1744, 0.5854], ["Ga", 0.4956, 0.5029, 0.5895], ["Ga", 0.6583, 0.8318, 0.5898], ["Ga", 0.5025, 0.0158, 0.5868], ["Ga", 0.6636, 0.3379, 0.5907], ["Ga", 0.8299, 0.6623, 0.5822], ["Ga", 0.8294, 0.1625, 0.5895], ["N", 0.1633, 0.6704, 0.5739], ["N", 0.3304, 0.0054, 0.573], ["N", 0.1616, 0.166, 0.5742], ["N", 0.3314, 0.5063, 0.5745], ["N", 0.4981, 0.8438, 0.575], ["N", 0.4998, 0.3381, 0.5746], ["N", 0.6643, 0.6668, 0.5754], ["N", 0.8282, 0.9941, 0.5754], ["N", 0.6729, 0.1775, 0.5748], ["N", 0.831, 0.4983, 0.5735], ["N", 0.999, 0.8316, 0.5747], ["N", 0.9943, 0.3283, 0.5747], ["Ga", 0.1662, 0.6664, 0.5332], ["Ga", 0.3337, 0.0009, 0.5325], ["Ga", 0.1659, 0.1667, 0.5334], ["Ga", 0.3331, 0.5006, 0.5338], ["Ga", 0.5, 0.8351, 0.5339], ["Ga", 0.5014, 0.3346, 0.5339], ["Ga", 0.6646, 0.6665, 0.5336], ["Ga", 0.8322, 0.9993, 0.5343], ["Ga", 0.6687, 0.1692, 0.5341], ["Ga", 0.8329, 0.4979, 0.533], ["Ga", 0.0006, 0.8341, 0.5328], ["Ga", 0.9988, 0.3317, 0.534], ["N", 0.0, 0.5, 0.5203], ["N", 0.1667, 0.8333, 0.5203], ["N", 0.0, 0.0, 0.5203], ["N", 0.1667, 0.3333, 0.5203], ["N", 0.3333, 0.6667, 0.5203], ["N", 0.3333, 0.1667, 0.5203], ["N", 0.5, 0.5, 0.5203], ["N", 0.6667, 0.8333, 0.5203], ["N", 0.5, 0.0, 0.5203], ["N", 0.6667, 0.3333, 0.5203], ["N", 0.8333, 0.6667, 0.5203], ["N", 0.8333, 0.1667, 0.5203], ["Ga", 0.0, 0.5, 0.4793], ["Ga", 0.1667, 0.8333, 0.4793], ["Ga", 0.0, 0.0, 0.4793], ["Ga", 0.1667, 0.3333, 0.4793], ["Ga", 0.3333, 0.6667, 0.4793], ["Ga", 0.3333, 0.1667, 0.4793], ["Ga", 0.5, 0.5, 0.4793], ["Ga", 0.6667, 0.8333, 0.4793], ["Ga", 0.5, 0.0, 0.4793], ["Ga", 0.6667, 0.3333, 0.4793], ["Ga", 0.8333, 0.6667, 0.4793], ["Ga", 0.8333, 0.1667, 0.4793], ["N", 0.1667, 0.6667, 0.4659], ["N", 0.3333, 1.0, 0.4659], ["N", 0.1667, 0.1667, 0.4659], ["N", 0.3333, 0.5, 0.4659], ["N", 0.5, 0.8333, 0.4659], ["N", 0.5, 0.3333, 0.4659], ["N", 0.6667, 0.6667, 0.4659], ["N", 0.8333, 1.0, 0.4659], ["N", 0.6667, 0.1667, 0.4659], ["N", 0.8333, 0.5, 0.4659], ["N", 0.0, 0.8333, 0.4659], ["N", 1.0, 0.3333, 0.4659], ["Ga", 0.1667, 0.6667, 0.4248], ["Ga", 0.3333, 1.0, 0.4248], ["Ga", 0.1667, 0.1667, 0.4248], ["Ga", 0.3333, 0.5, 0.4248], ["Ga", 0.5, 0.8333, 0.4248], ["Ga", 0.5, 0.3333, 0.4248], ["Ga", 0.6667, 0.6667, 0.4248], ["Ga", 0.8333, 1.0, 0.4248], ["Ga", 0.6667, 0.1667, 0.4248], ["Ga", 0.8333, 0.5, 0.4248], ["Ga", 0.0, 0.8333, 0.4248], ["Ga", 1.0, 0.3333, 0.4248], ["N", 0.0, 0.5, 0.4114], ["N", 0.1667, 0.8333, 0.4114], ["N", 0.0, 0.0, 0.4114], ["N", 0.1667, 0.3333, 0.4114], ["N", 0.3333, 0.6667, 0.4114], ["N", 0.3333, 0.1667, 0.4114], ["N", 0.5, 0.5, 0.4114], ["N", 0.6667, 0.8333, 0.4114], ["N", 0.5, 0.0, 0.4114], ["N", 0.6667, 0.3333, 0.4114], ["N", 0.8333, 0.6667, 0.4114], ["N", 0.8333, 0.1667, 0.4114], ["Ga", 0.0, 0.5, 0.3704], ["Ga", 0.1667, 0.8333, 0.3704], ["Ga", 0.0, 0.0, 0.3704], ["Ga", 0.1667, 0.3333, 0.3704], ["Ga", 0.3333, 0.6667, 0.3704], ["Ga", 0.3333, 0.1667, 0.3704], ["Ga", 0.5, 0.5, 0.3704], ["Ga", 0.6667, 0.8333, 0.3704], ["Ga", 0.5, 0.0, 0.3704], ["Ga", 0.6667, 0.3333, 0.3704], ["Ga", 0.8333, 0.6667, 0.3704], ["Ga", 0.8333, 0.1667, 0.3704], ["N", 0.1667, 0.6667, 0.357], ["N", 0.3333, 1.0, 0.357], ["N", 0.1667, 0.1667, 0.357], ["N", 0.3333, 0.5, 0.357], ["N", 0.5, 0.8333, 0.357], ["N", 0.5, 0.3333, 0.357], ["N", 0.6667, 0.6667, 0.357], ["N", 0.8333, 1.0, 0.357], ["N", 0.6667, 0.1667, 0.357], ["N", 0.8333, 0.5, 0.357], ["N", 0.0, 0.8333, 0.357], ["N", 1.0, 0.3333, 0.357], ["H", 0.3333, 1.0, 0.3356], ["H", 0.1667, 0.1667, 0.3356], ["H", 0.3333, 0.5, 0.3356], ["H", 0.5, 0.8333, 0.3356], ["H", 0.6667, 0.6667, 0.3356], ["H", 0.6667, 0.1667, 0.3356], ["H", 0.8333, 0.5, 0.3356], ["H", 0.0, 0.8333, 0.3356], ["H", 1.0, 0.3333, 0.3356], ["Ga", 0.0052, 0.5095, 0.0009], ["Ga", 0.1739, 0.8457, 0.0005], ["Ga", 0.0047, 0.0031, 0.9983], ["Ga", 0.1739, 0.353, 0.999], ["Ga", 0.3429, 0.6763, 0.0015], ["Ga", 0.3418, 0.1749, 0.9998], ["Ga", 0.5119, 0.5064, 0.9994], ["Ga", 0.6701, 0.8373, 0.9986], ["Ga", 0.5061, 0.0078, 0.0013], ["Ga", 0.67, 0.3342, 0.999], ["Ga", 0.8395, 0.6718, 0.0002], ["Ga", 0.839, 0.1696, 0.0013], ["N", 0.173, 0.6743, 0.0129], ["N", 0.3417, 0.0084, 0.0144], ["N", 0.1716, 0.1792, 0.0108], ["N", 0.3457, 0.5102, 0.0132], ["N", 0.5055, 0.8409, 0.0141], ["N", 0.5083, 0.34, 0.0139], ["N", 0.6746, 0.6746, 0.0132], ["N", 0.8381, 0.0013, 0.0128], ["N", 0.6716, 0.1698, 0.0146], ["N", 0.8368, 0.5016, 0.0132], ["N", 0.0047, 0.8382, 0.0142], ["N", 0.0038, 0.3414, 0.0133], ["Ga", 0.1674, 0.668, 0.0544], ["Ga", 0.3347, 0.0013, 0.0547], ["Ga", 0.1672, 0.1682, 0.0531], ["Ga", 0.3355, 0.5009, 0.0543], ["Ga", 0.5014, 0.8348, 0.0547], ["Ga", 0.5015, 0.3342, 0.0542], ["Ga", 0.6678, 0.6678, 0.054], ["Ga", 0.8339, 0.9992, 0.0539], ["Ga", 0.667, 0.1673, 0.0548], ["Ga", 0.8331, 0.4996, 0.0542], ["Ga", 0.0002, 0.8339, 0.0544], ["Ga", 0.0004, 0.3342, 0.0545], ["N", 0.0, 0.5, 0.0679], ["N", 0.1667, 0.8333, 0.0679], ["N", 0.0, 0.0, 0.0679], ["N", 0.1667, 0.3333, 0.0679], ["N", 0.3333, 0.6667, 0.0679], ["N", 0.3333, 0.1667, 0.0679], ["N", 0.5, 0.5, 0.0679], ["N", 0.6667, 0.8333, 0.0679], ["N", 0.5, 0.0, 0.0679], ["N", 0.6667, 0.3333, 0.0679], ["N", 0.8333, 0.6667, 0.0679], ["N", 0.8333, 0.1667, 0.0679], ["Ga", 0.0, 0.5, 0.1089], ["Ga", 0.1667, 0.8333, 0.1089], ["Ga", 0.0, 0.0, 0.1089], ["Ga", 0.1667, 0.3333, 0.1089], ["Ga", 0.3333, 0.6667, 0.1089], ["Ga", 0.3333, 0.1667, 0.1089], ["Ga", 0.5, 0.5, 0.1089], ["Ga", 0.6667, 0.8333, 0.1089], ["Ga", 0.5, 0.0, 0.1089], ["Ga", 0.6667, 0.3333, 0.1089], ["Ga", 0.8333, 0.6667, 0.1089], ["Ga", 0.8333, 0.1667, 0.1089], ["N", 0.1667, 0.6667, 0.1223], ["N", 0.3333, 1.0, 0.1223], ["N", 0.1667, 0.1667, 0.1223], ["N", 0.3333, 0.5, 0.1223], ["N", 0.5, 0.8333, 0.1223], ["N", 0.5, 0.3333, 0.1223], ["N", 0.6667, 0.6667, 0.1223], ["N", 0.8333, 1.0, 0.1223], ["N", 0.6667, 0.1667, 0.1223], ["N", 0.8333, 0.5, 0.1223], ["N", 0.0, 0.8333, 0.1223], ["N", 1.0, 0.3333, 0.1223], ["Ga", 0.1667, 0.6667, 0.1633], ["Ga", 0.3333, 1.0, 0.1633], ["Ga", 0.1667, 0.1667, 0.1633], ["Ga", 0.3333, 0.5, 0.1633], ["Ga", 0.5, 0.8333, 0.1633], ["Ga", 0.5, 0.3333, 0.1633], ["Ga", 0.6667, 0.6667, 0.1633], ["Ga", 0.8333, 1.0, 0.1633], ["Ga", 0.6667, 0.1667, 0.1633], ["Ga", 0.8333, 0.5, 0.1633], ["Ga", 0.0, 0.8333, 0.1633], ["Ga", 1.0, 0.3333, 0.1633], ["N", 0.0, 0.5, 0.1768], ["N", 0.1667, 0.8333, 0.1768], ["N", 0.0, 0.0, 0.1768], ["N", 0.1667, 0.3333, 0.1768], ["N", 0.3333, 0.6667, 0.1768], ["N", 0.3333, 0.1667, 0.1768], ["N", 0.5, 0.5, 0.1768], ["N", 0.6667, 0.8333, 0.1768], ["N", 0.5, 0.0, 0.1768], ["N", 0.6667, 0.3333, 0.1768], ["N", 0.8333, 0.6667, 0.1768], ["N", 0.8333, 0.1667, 0.1768], ["Ga", 0.0, 0.5, 0.2178], ["Ga", 0.1667, 0.8333, 0.2178], ["Ga", 0.0, 0.0, 0.2178], ["Ga", 0.1667, 0.3333, 0.2178], ["Ga", 0.3333, 0.6667, 0.2178], ["Ga", 0.3333, 0.1667, 0.2178], ["Ga", 0.5, 0.5, 0.2178], ["Ga", 0.6667, 0.8333, 0.2178], ["Ga", 0.5, 0.0, 0.2178], ["Ga", 0.6667, 0.3333, 0.2178], ["Ga", 0.8333, 0.6667, 0.2178], ["Ga", 0.8333, 0.1667, 0.2178], ["N", 0.1667, 0.6667, 0.2312], ["N", 0.3333, 1.0, 0.2312], ["N", 0.1667, 0.1667, 0.2312], ["N", 0.3333, 0.5, 0.2312], ["N", 0.5, 0.8333, 0.2312], ["N", 0.5, 0.3333, 0.2312], ["N", 0.6667, 0.6667, 0.2312], ["N", 0.8333, 1.0, 0.2312], ["N", 0.6667, 0.1667, 0.2312], ["N", 0.8333, 0.5, 0.2312], ["N", 0.0, 0.8333, 0.2312], ["N", 1.0, 0.3333, 0.2312], ["H", 0.3333, 1.0, 0.2526], ["H", 0.1667, 0.1667, 0.2526], ["H", 0.3333, 0.5, 0.2526], ["H", 0.5, 0.8333, 0.2526], ["H", 0.6667, 0.6667, 0.2526], ["H", 0.6667, 0.1667, 0.2526], ["H", 0.8333, 0.5, 0.2526], ["H", 0.0, 0.8333, 0.2526], ["H", 1.0, 0.3333, 0.2526], ["Si", 0.9485, 0.6439, 0.9397], ["O", 0.6887, 0.8158, 0.725], ["O", 0.2251, 0.9582, 0.755], ["O", 0.2044, 0.6078, 0.8314], ["O", 0.5428, 0.507, 0.9625], ["O", 0.9214, 0.8662, 0.8469], ["Si", 0.293, 0.1177, 0.7758], ["Si", 0.0824, 0.9203, 0.6457], ["O", 0.4161, 0.335, 0.9195], ["Si", 0.3106, 0.5543, 0.8398], ["Si", 0.2696, 0.3044, 0.7042], ["O", 0.1218, 0.4735, 0.686], ["O", 0.4427, 0.2513, 0.7669], ["O", 0.7185, 0.1763, 0.6726], ["O", 0.3447, 0.725, 0.9597], ["O", 0.3428, 0.6716, 0.7279], ["O", 0.3004, 0.0607, 0.8055], ["Si", 0.8416, 0.6109, 0.7782], ["Si", 0.4971, 0.6122, 0.7915], ["O", 0.9459, 0.0593, 0.812], ["Si", 0.3659, 0.1795, 0.9305], ["O", 0.5121, 0.9028, 0.7056], ["Si", 0.6995, 0.1682, 0.9505], ["Si", 0.7389, 0.2064, 0.7065], ["Si", 0.3134, 0.3403, 0.6388], ["O", 0.4539, 0.4669, 0.6264], ["O", 0.6818, 0.2949, 0.9621], ["Si", 0.8848, 0.6741, 0.6773], ["O", 0.238, 0.3869, 0.8379], ["O", 0.6554, 0.562, 0.9099], ["O", 0.3097, 0.3445, 0.6719], ["Lu", 0.4196, 0.1286, 0.8419], ["O", 0.8921, 0.332, 0.7137], ["O", 0.7441, 0.0804, 0.7229], ["O", 0.0331, 0.8915, 0.7923], ["Si", 0.3733, 0.0828, 0.6392], ["O", 0.4047, 0.6915, 0.6724], ["Si", 0.1065, 0.9366, 0.9436], ["O", 0.3149, 0.7017, 0.6253], ["O", 0.457, 0.64, 0.8224], ["O", 0.0025, 0.4953, 0.6242], ["O", 0.5662, 0.2883, 0.8167], ["O", 0.5784, 0.7504, 0.6237], ["O", 0.1952, 0.8913, 0.9639], ["O", 0.8774, 0.5326, 0.9146], ["O", 0.7305, 0.4443, 0.774], ["O", 0.2241, 0.7951, 0.7972], ["Si", 0.1248, 0.8287, 0.7787], ["Si", 0.2922, 0.5235, 0.7429], ["Si", 0.7552, 0.5172, 0.8934], ["O", 0.3855, 0.183, 0.9636], ["O", 0.9536, 0.759, 0.705], ["O", 0.4129, 0.0915, 0.6719], ["Si", 0.572, 0.3652, 0.7885], ["O", 0.2143, 0.3613, 0.8905], ["Lu", 0.1629, 0.9117, 0.7092], ["O", 0.6661, 0.3537, 0.8849], ["O", 0.1359, 0.0062, 0.6739], ["O", 0.1238, 0.4377, 0.7419], ["O", 0.4282, 0.5697, 0.921], ["O", 0.3029, 0.2067, 0.8603], ["O", 0.5326, 0.9369, 0.6453], ["O", 0.2413, 0.7862, 0.6917], ["O", 0.0247, 0.7949, 0.9241], ["Si", 0.1941, 0.5812, 0.9484], ["O", 0.1021, 0.2463, 0.708], ["O", 0.174, 0.3231, 0.625], ["Si", 0.005, 0.02, 0.7853], ["O", 0.0531, 0.5918, 0.9569], ["O", 0.6934, 0.4299, 0.6246], ["O", 0.617, 0.812, 0.9615], ["O", 0.4627, 0.134, 0.913], ["Lu", 0.1208, 0.6041, 0.6562], ["O", 0.7135, 0.1755, 0.9167], ["Si", 0.2207, 0.7629, 0.8309], ["O", 0.4987, 0.1188, 0.618], ["Si", 0.6084, 0.196, 0.8961], ["O", 0.2056, 0.0651, 0.9227], ["O", 0.004, 0.6778, 0.7659], ["O", 0.8513, 0.5099, 0.6735], ["Si", 0.3005, 0.5227, 0.8996], ["O", 0.3529, 0.5512, 0.7739], ["O", 0.7826, 0.6882, 0.7581], ["Si", 0.5167, 0.4939, 0.9298], ["O", 0.6006, 0.2195, 0.7144], ["O", 0.198, 0.5695, 0.915], ["O", 0.1565, 0.1406, 0.772], ["O", 0.0059, 0.7503, 0.652], ["O", 0.5484, 0.0082, 0.9603], ["O", 0.574, 0.1019, 0.8683], ["Si", 0.7438, 0.8092, 0.7565], ["O", 0.228, 0.9339, 0.6293], ["Si", 0.9064, 0.0064, 0.8452], ["Si", 0.1974, 0.2643, 0.8628], ["O", 0.7326, 0.6327, 0.6634], ["O", 0.5427, 0.4961, 0.7919], ["O", 0.7879, 0.0974, 0.6256], ["O", 0.8494, 0.6454, 0.8116], ["O", 0.8214, 0.6102, 0.8657], ["O", 0.3632, 0.8807, 0.8454], ["O", 0.0345, 0.1396, 0.8615], ["O", 0.7314, 0.9483, 0.6756], ["Si", 0.671, 0.93, 0.7077], ["O", 0.9956, 0.9607, 0.6252], ["O", 0.0064, 0.978, 0.9608], ["O", 0.1805, 0.453, 0.9662], ["O", 0.3675, 0.6188, 0.8714], ["O", 0.7509, 0.965, 0.8543], ["O", 0.8467, 0.6422, 0.9632], ["Si", 0.369, 0.7593, 0.6999], ["O", 0.3222, 0.1947, 0.6282], ["O", 0.8815, 0.9611, 0.7616], ["O", 0.6151, 0.7617, 0.7785], ["O", 0.5646, 0.3609, 0.6747], ["O", 0.3511, 0.4385, 0.7246], ["O", 0.0781, 0.7503, 0.8434], ["Lu", 0.5476, 0.8972, 0.8696], ["Si", 0.0538, 0.3689, 0.7117], ["Si", 0.5109, 0.8484, 0.946], ["O", 0.5114, 0.8604, 0.913], ["Si", 0.6985, 0.0444, 0.6537], ["O", 0.8295, 0.1616, 0.9633], ["Si", 0.6999, 0.4704, 0.6568], ["Si", 0.4853, 0.224, 0.6941], ["O", 0.3433, 0.2047, 0.7104], ["Si", 0.9183, 0.7206, 0.8419], ["Si", 0.4659, 0.7678, 0.6421]]}, "structure_after_r2scan": {"lattice_angstrom": [[9.567, 5.524, 0.0], [-9.567, 5.524, 0.0], [0.0, 0.0, 47.702]], "sites_fractional": [["Ga", 0.9956, 0.4946, 0.5875], ["Ga", 0.1705, 0.8378, 0.5855], ["Ga", 0.9961, 0.9973, 0.5883], ["Ga", 0.1621, 0.3332, 0.5879], ["Ga", 0.328, 0.6688, 0.5876], ["Ga", 0.3318, 0.1712, 0.5858], ["Ga", 0.4949, 0.5007, 0.5902], ["Ga", 0.6575, 0.8284, 0.5901], ["Ga", 0.5018, 0.012, 0.5871], ["Ga", 0.664, 0.3362, 0.5906], ["Ga", 0.8305, 0.6619, 0.5825], ["Ga", 0.8279, 0.1587, 0.5904], ["N", 0.1628, 0.6684, 0.5742], ["N", 0.3304, 0.0035, 0.5731], ["N", 0.1619, 0.1638, 0.5743], ["N", 0.3306, 0.5035, 0.5748], ["N", 0.497, 0.8404, 0.5753], ["N", 0.4993, 0.3358, 0.5749], ["N", 0.6636, 0.664, 0.5754], ["N", 0.8275, 0.9917, 0.5755], ["N", 0.672, 0.1748, 0.5751], ["N", 0.8307, 0.4971, 0.5736], ["N", 0.9995, 0.8304, 0.5746], ["N", 0.9935, 0.3245, 0.5749], ["Ga", 0.1663, 0.6665, 0.5334], ["Ga", 0.3337, 0.0008, 0.5326], ["Ga", 0.1659, 0.1666, 0.5336], ["Ga", 0.333, 0.5003, 0.5341], ["Ga", 0.4998, 0.8347, 0.5342], ["Ga", 0.5011, 0.3344, 0.5341], ["Ga", 0.6645, 0.6662, 0.5337], ["Ga", 0.8321, 0.9992, 0.5345], ["Ga", 0.6688, 0.169, 0.5343], ["Ga", 0.8328, 0.498, 0.5331], ["Ga", 0.0008, 0.834, 0.533], ["Ga", 0.9987, 0.331, 0.5342], ["N", 0.0, 0.5, 0.5203], ["N", 0.1667, 0.8333, 0.5203], ["N", 0.0, 0.0, 0.5203], ["N", 0.1667, 0.3333, 0.5203], ["N", 0.3333, 0.6667, 0.5203], ["N", 0.3333, 0.1667, 0.5203], ["N", 0.5, 0.5, 0.5203], ["N", 0.6667, 0.8333, 0.5203], ["N", 0.5, 0.0, 0.5203], ["N", 0.6667, 0.3333, 0.5203], ["N", 0.8333, 0.6667, 0.5203], ["N", 0.8333, 0.1667, 0.5203], ["Ga", 0.0, 0.5, 0.4793], ["Ga", 0.1667, 0.8333, 0.4793], ["Ga", 0.0, 0.0, 0.4793], ["Ga", 0.1667, 0.3333, 0.4793], ["Ga", 0.3333, 0.6667, 0.4793], ["Ga", 0.3333, 0.1667, 0.4793], ["Ga", 0.5, 0.5, 0.4793], ["Ga", 0.6667, 0.8333, 0.4793], ["Ga", 0.5, 0.0, 0.4793], ["Ga", 0.6667, 0.3333, 0.4793], ["Ga", 0.8333, 0.6667, 0.4793], ["Ga", 0.8333, 0.1667, 0.4793], ["N", 0.1667, 0.6667, 0.4659], ["N", 0.3333, 1.0, 0.4659], ["N", 0.1667, 0.1667, 0.4659], ["N", 0.3333, 0.5, 0.4659], ["N", 0.5, 0.8333, 0.4659], ["N", 0.5, 0.3333, 0.4659], ["N", 0.6667, 0.6667, 0.4659], ["N", 0.8333, 1.0, 0.4659], ["N", 0.6667, 0.1667, 0.4659], ["N", 0.8333, 0.5, 0.4659], ["N", 0.0, 0.8333, 0.4659], ["N", 1.0, 0.3333, 0.4659], ["Ga", 0.1667, 0.6667, 0.4248], ["Ga", 0.3333, 1.0, 0.4248], ["Ga", 0.1667, 0.1667, 0.4248], ["Ga", 0.3333, 0.5, 0.4248], ["Ga", 0.5, 0.8333, 0.4248], ["Ga", 0.5, 0.3333, 0.4248], ["Ga", 0.6667, 0.6667, 0.4248], ["Ga", 0.8333, 1.0, 0.4248], ["Ga", 0.6667, 0.1667, 0.4248], ["Ga", 0.8333, 0.5, 0.4248], ["Ga", 0.0, 0.8333, 0.4248], ["Ga", 1.0, 0.3333, 0.4248], ["N", 0.0, 0.5, 0.4114], ["N", 0.1667, 0.8333, 0.4114], ["N", 0.0, 0.0, 0.4114], ["N", 0.1667, 0.3333, 0.4114], ["N", 0.3333, 0.6667, 0.4114], ["N", 0.3333, 0.1667, 0.4114], ["N", 0.5, 0.5, 0.4114], ["N", 0.6667, 0.8333, 0.4114], ["N", 0.5, 0.0, 0.4114], ["N", 0.6667, 0.3333, 0.4114], ["N", 0.8333, 0.6667, 0.4114], ["N", 0.8333, 0.1667, 0.4114], ["Ga", 0.0, 0.5, 0.3704], ["Ga", 0.1667, 0.8333, 0.3704], ["Ga", 0.0, 0.0, 0.3704], ["Ga", 0.1667, 0.3333, 0.3704], ["Ga", 0.3333, 0.6667, 0.3704], ["Ga", 0.3333, 0.1667, 0.3704], ["Ga", 0.5, 0.5, 0.3704], ["Ga", 0.6667, 0.8333, 0.3704], ["Ga", 0.5, 0.0, 0.3704], ["Ga", 0.6667, 0.3333, 0.3704], ["Ga", 0.8333, 0.6667, 0.3704], ["Ga", 0.8333, 0.1667, 0.3704], ["N", 0.1667, 0.6667, 0.357], ["N", 0.3333, 1.0, 0.357], ["N", 0.1667, 0.1667, 0.357], ["N", 0.3333, 0.5, 0.357], ["N", 0.5, 0.8333, 0.357], ["N", 0.5, 0.3333, 0.357], ["N", 0.6667, 0.6667, 0.357], ["N", 0.8333, 1.0, 0.357], ["N", 0.6667, 0.1667, 0.357], ["N", 0.8333, 0.5, 0.357], ["N", 0.0, 0.8333, 0.357], ["N", 1.0, 0.3333, 0.357], ["H", 0.3333, 1.0, 0.3356], ["H", 0.1667, 0.1667, 0.3356], ["H", 0.3333, 0.5, 0.3356], ["H", 0.5, 0.8333, 0.3356], ["H", 0.6667, 0.6667, 0.3356], ["H", 0.6667, 0.1667, 0.3356], ["H", 0.8333, 0.5, 0.3356], ["H", 0.0, 0.8333, 0.3356], ["H", 1.0, 0.3333, 0.3356], ["Ga", 0.0008, 0.5037, 0.0009], ["Ga", 0.17, 0.8393, 0.001], ["Ga", 0.0005, 0.996, 0.9984], ["Ga", 0.1703, 0.3461, 0.9992], ["Ga", 0.3386, 0.6708, 0.002], ["Ga", 0.3379, 0.1693, 0.0001], ["Ga", 0.5072, 0.5006, 0.9994], ["Ga", 0.6659, 0.8316, 0.9986], ["Ga", 0.5021, 0.0021, 0.0016], ["Ga", 0.6663, 0.3284, 0.999], ["Ga", 0.8358, 0.6655, 0.0004], ["Ga", 0.8353, 0.1645, 0.0015], ["N", 0.1693, 0.6685, 0.0133], ["N", 0.3377, 0.0028, 0.0145], ["N", 0.1675, 0.1728, 0.011], ["N", 0.3418, 0.5051, 0.0134], ["N", 0.5019, 0.8358, 0.0142], ["N", 0.5048, 0.3346, 0.0138], ["N", 0.6708, 0.6691, 0.013], ["N", 0.8347, 0.996, 0.0128], ["N", 0.668, 0.1644, 0.0148], ["N", 0.8328, 0.4954, 0.0136], ["N", 0.001, 0.8321, 0.0144], ["N", 0.0004, 0.3363, 0.0134], ["Ga", 0.1668, 0.6672, 0.0545], ["Ga", 0.3343, 0.0007, 0.0548], ["Ga", 0.1665, 0.1674, 0.0532], ["Ga", 0.335, 0.5003, 0.0543], ["Ga", 0.501, 0.8343, 0.0548], ["Ga", 0.5012, 0.3336, 0.0541], ["Ga", 0.6673, 0.6672, 0.0538], ["Ga", 0.8334, 0.9985, 0.0538], ["Ga", 0.6666, 0.1668, 0.0548], ["Ga", 0.8326, 0.4988, 0.0543], ["Ga", 0.9997, 0.8332, 0.0545], ["Ga", 0.9999, 0.3337, 0.0544], ["N", 0.0, 0.5, 0.0679], ["N", 0.1667, 0.8333, 0.0679], ["N", 0.0, 0.0, 0.0679], ["N", 0.1667, 0.3333, 0.0679], ["N", 0.3333, 0.6667, 0.0679], ["N", 0.3333, 0.1667, 0.0679], ["N", 0.5, 0.5, 0.0679], ["N", 0.6667, 0.8333, 0.0679], ["N", 0.5, 0.0, 0.0679], ["N", 0.6667, 0.3333, 0.0679], ["N", 0.8333, 0.6667, 0.0679], ["N", 0.8333, 0.1667, 0.0679], ["Ga", 0.0, 0.5, 0.1089], ["Ga", 0.1667, 0.8333, 0.1089], ["Ga", 0.0, 0.0, 0.1089], ["Ga", 0.1667, 0.3333, 0.1089], ["Ga", 0.3333, 0.6667, 0.1089], ["Ga", 0.3333, 0.1667, 0.1089], ["Ga", 0.5, 0.5, 0.1089], ["Ga", 0.6667, 0.8333, 0.1089], ["Ga", 0.5, 0.0, 0.1089], ["Ga", 0.6667, 0.3333, 0.1089], ["Ga", 0.8333, 0.6667, 0.1089], ["Ga", 0.8333, 0.1667, 0.1089], ["N", 0.1667, 0.6667, 0.1223], ["N", 0.3333, 1.0, 0.1223], ["N", 0.1667, 0.1667, 0.1223], ["N", 0.3333, 0.5, 0.1223], ["N", 0.5, 0.8333, 0.1223], ["N", 0.5, 0.3333, 0.1223], ["N", 0.6667, 0.6667, 0.1223], ["N", 0.8333, 1.0, 0.1223], ["N", 0.6667, 0.1667, 0.1223], ["N", 0.8333, 0.5, 0.1223], ["N", 0.0, 0.8333, 0.1223], ["N", 1.0, 0.3333, 0.1223], ["Ga", 0.1667, 0.6667, 0.1633], ["Ga", 0.3333, 1.0, 0.1633], ["Ga", 0.1667, 0.1667, 0.1633], ["Ga", 0.3333, 0.5, 0.1633], ["Ga", 0.5, 0.8333, 0.1633], ["Ga", 0.5, 0.3333, 0.1633], ["Ga", 0.6667, 0.6667, 0.1633], ["Ga", 0.8333, 1.0, 0.1633], ["Ga", 0.6667, 0.1667, 0.1633], ["Ga", 0.8333, 0.5, 0.1633], ["Ga", 0.0, 0.8333, 0.1633], ["Ga", 1.0, 0.3333, 0.1633], ["N", 0.0, 0.5, 0.1768], ["N", 0.1667, 0.8333, 0.1768], ["N", 0.0, 0.0, 0.1768], ["N", 0.1667, 0.3333, 0.1768], ["N", 0.3333, 0.6667, 0.1768], ["N", 0.3333, 0.1667, 0.1768], ["N", 0.5, 0.5, 0.1768], ["N", 0.6667, 0.8333, 0.1768], ["N", 0.5, 0.0, 0.1768], ["N", 0.6667, 0.3333, 0.1768], ["N", 0.8333, 0.6667, 0.1768], ["N", 0.8333, 0.1667, 0.1768], ["Ga", 0.0, 0.5, 0.2178], ["Ga", 0.1667, 0.8333, 0.2178], ["Ga", 0.0, 0.0, 0.2178], ["Ga", 0.1667, 0.3333, 0.2178], ["Ga", 0.3333, 0.6667, 0.2178], ["Ga", 0.3333, 0.1667, 0.2178], ["Ga", 0.5, 0.5, 0.2178], ["Ga", 0.6667, 0.8333, 0.2178], ["Ga", 0.5, 0.0, 0.2178], ["Ga", 0.6667, 0.3333, 0.2178], ["Ga", 0.8333, 0.6667, 0.2178], ["Ga", 0.8333, 0.1667, 0.2178], ["N", 0.1667, 0.6667, 0.2312], ["N", 0.3333, 1.0, 0.2312], ["N", 0.1667, 0.1667, 0.2312], ["N", 0.3333, 0.5, 0.2312], ["N", 0.5, 0.8333, 0.2312], ["N", 0.5, 0.3333, 0.2312], ["N", 0.6667, 0.6667, 0.2312], ["N", 0.8333, 1.0, 0.2312], ["N", 0.6667, 0.1667, 0.2312], ["N", 0.8333, 0.5, 0.2312], ["N", 0.0, 0.8333, 0.2312], ["N", 1.0, 0.3333, 0.2312], ["H", 0.3333, 1.0, 0.2526], ["H", 0.1667, 0.1667, 0.2526], ["H", 0.3333, 0.5, 0.2526], ["H", 0.5, 0.8333, 0.2526], ["H", 0.6667, 0.6667, 0.2526], ["H", 0.6667, 0.1667, 0.2526], ["H", 0.8333, 0.5, 0.2526], ["H", 0.0, 0.8333, 0.2526], ["H", 1.0, 0.3333, 0.2526], ["Si", 0.935, 0.6227, 0.9401], ["O", 0.673, 0.7946, 0.7255], ["O", 0.2012, 0.9305, 0.7556], ["O", 0.1802, 0.5785, 0.8311], ["O", 0.5256, 0.489, 0.9624], ["O", 0.8998, 0.8383, 0.8481], ["Si", 0.2682, 0.0881, 0.7771], ["Si", 0.0754, 0.9113, 0.6457], ["O", 0.4003, 0.3135, 0.9196], ["Si", 0.2865, 0.5261, 0.8399], ["Si", 0.262, 0.2877, 0.7043], ["O", 0.1143, 0.454, 0.6854], ["O", 0.4177, 0.2206, 0.7679], ["O", 0.7094, 0.1604, 0.6733], ["O", 0.3346, 0.7101, 0.9603], ["O", 0.3343, 0.6535, 0.7276], ["O", 0.2733, 0.0306, 0.8068], ["Si", 0.8145, 0.5806, 0.779], ["Si", 0.4758, 0.5862, 0.792], ["O", 0.9243, 0.0308, 0.8134], ["Si", 0.3512, 0.1585, 0.9307], ["O", 0.5048, 0.8873, 0.7059], ["Si", 0.6888, 0.1549, 0.9506], ["Si", 0.7297, 0.1884, 0.7073], ["Si", 0.3107, 0.3307, 0.6392], ["O", 0.4512, 0.4579, 0.6269], ["O", 0.6695, 0.2808, 0.9622], ["Si", 0.8805, 0.663, 0.6776], ["O", 0.2139, 0.3588, 0.839], ["O", 0.6412, 0.5392, 0.9106], ["O", 0.307, 0.3308, 0.6722], ["Lu", 0.3933, 0.0984, 0.8432], ["O", 0.8835, 0.3147, 0.7134], ["O", 0.7352, 0.0635, 0.7239], ["O", 0.0083, 0.8611, 0.7929], ["Si", 0.3676, 0.0707, 0.6395], ["O", 0.4069, 0.6757, 0.6727], ["Si", 0.0936, 0.9158, 0.9437], ["O", 0.3111, 0.6892, 0.6261], ["O", 0.4343, 0.612, 0.823], ["O", 0.9975, 0.4847, 0.6239], ["O", 0.5383, 0.2614, 0.818], ["O", 0.5758, 0.7397, 0.6235], ["O", 0.1839, 0.8725, 0.964], ["O", 0.8609, 0.5077, 0.9158], ["O", 0.7039, 0.4137, 0.775], ["O", 0.2019, 0.7668, 0.7967], ["Si", 0.0984, 0.7977, 0.7789], ["Si", 0.2804, 0.5051, 0.7427], ["Si", 0.7391, 0.4914, 0.8943], ["O", 0.3704, 0.1641, 0.9637], ["O", 0.9537, 0.7457, 0.7052], ["O", 0.4042, 0.0761, 0.6723], ["Si", 0.5456, 0.3359, 0.7894], ["O", 0.1917, 0.3364, 0.8917], ["Lu", 0.1631, 0.8989, 0.7089], ["O", 0.6492, 0.3283, 0.8857], ["O", 0.1294, 0.9943, 0.674], ["O", 0.1124, 0.4198, 0.7412], ["O", 0.4118, 0.5474, 0.9204], ["O", 0.2782, 0.1789, 0.862], ["O", 0.5286, 0.9217, 0.6464], ["O", 0.2374, 0.7688, 0.6909], ["O", 0.0117, 0.7731, 0.9246], ["Si", 0.1846, 0.5652, 0.9488], ["O", 0.094, 0.2278, 0.7076], ["O", 0.1716, 0.3147, 0.6254], ["Si", 0.9818, 0.9912, 0.7865], ["O", 0.0424, 0.5739, 0.9578], ["O", 0.6897, 0.4171, 0.6254], ["O", 0.6068, 0.8004, 0.9619], ["O", 0.4482, 0.1109, 0.914], ["Lu", 0.1087, 0.588, 0.6572], ["O", 0.7002, 0.1556, 0.9169], ["Si", 0.1967, 0.7335, 0.8303], ["O", 0.4945, 0.1039, 0.6192], ["Si", 0.5915, 0.1702, 0.8964], ["O", 0.1914, 0.0438, 0.9228], ["O", 0.977, 0.6452, 0.7673], ["O", 0.8525, 0.5004, 0.6734], ["Si", 0.2806, 0.4989, 0.8998], ["O", 0.3335, 0.5301, 0.7741], ["O", 0.7584, 0.6584, 0.7581], ["Si", 0.5005, 0.4724, 0.9297], ["O", 0.5908, 0.2002, 0.7154], ["O", 0.184, 0.5524, 0.9154], ["O", 0.1331, 0.1124, 0.7734], ["O", 0.9959, 0.7413, 0.6514], ["O", 0.5388, 0.9953, 0.9607], ["O", 0.5529, 0.0732, 0.869], ["Si", 0.7229, 0.7818, 0.7571], ["O", 0.2206, 0.9239, 0.6291], ["Si", 0.8845, 0.9784, 0.8464], ["Si", 0.173, 0.2373, 0.864], ["O", 0.7252, 0.6167, 0.665], ["O", 0.5168, 0.467, 0.7924], ["O", 0.7824, 0.0866, 0.6261], ["O", 0.8194, 0.6174, 0.8122], ["O", 0.8043, 0.583, 0.8664], ["O", 0.3372, 0.8509, 0.8455], ["O", 0.01, 0.1124, 0.8631], ["O", 0.7291, 0.9369, 0.6765], ["Si", 0.6636, 0.9139, 0.7083], ["O", 0.9914, 0.9554, 0.6252], ["O", 0.9948, 0.9577, 0.9613], ["O", 0.1743, 0.4365, 0.9657], ["O", 0.3441, 0.5933, 0.8713], ["O", 0.7283, 0.9357, 0.8553], ["O", 0.8355, 0.6235, 0.9639], ["Si", 0.3651, 0.7417, 0.6995], ["O", 0.3209, 0.186, 0.6284], ["O", 0.8589, 0.9334, 0.7628], ["O", 0.5958, 0.7355, 0.7794], ["O", 0.5635, 0.3458, 0.6756], ["O", 0.3416, 0.42, 0.725], ["O", 0.0539, 0.7207, 0.8425], ["Lu", 0.5227, 0.8664, 0.8694], ["Si", 0.0444, 0.3494, 0.7112], ["Si", 0.4993, 0.8348, 0.9463], ["O", 0.4941, 0.8413, 0.9134], ["Si", 0.694, 0.0308, 0.6544], ["O", 0.82, 0.1516, 0.9637], ["Si", 0.697, 0.4567, 0.6576], ["Si", 0.4791, 0.2083, 0.6946], ["O", 0.3363, 0.1885, 0.7106], ["Si", 0.8948, 0.6927, 0.8421], ["Si", 0.4627, 0.7536, 0.6425]]}, "definitions": "The barrier for holes is the channel's valence edge less the insulator's, and that for electrons is the insulator's conduction edge less the channel's. By our own rule, the glass's valence edge passes over one filled level for every 20 anions, which in oxides usually puts it 0.2 to 0.7 eV under the highest, and with nitrogen can put it further. Its conduction edge passes over up to as many empty levels that are spread over fewer than ten atoms.", "run_times": ["r²SCAN and HSE06 on the channel's crystal (4 atoms): 11 s on 16 vCPUs (Intel Xeon).", "melt, quench and vibrations of the glass with PET-MAD, 6 runs (115 atoms): 2,272 to 2,447 s each on 4 vCPUs (AMD EPYC).", "r²SCAN relaxation of the glass in the DFT code, 6 runs (115 atoms): 280 to 426 s each on 16 vCPUs (AMD EPYC, Intel Xeon).", "levels of the glass in the DFT code, once with HSE06 and twice with dielectric-dependent PBE0, 6 runs (115 atoms): 407 to 612 s each on 16 vCPUs (AMD EPYC, Intel Xeon).", "melt and quench of the insulator on the channel with PET-MAD, 10 runs (295 atoms): 1,513 to 5,399 s each on 16 vCPUs (AMD EPYC).", "r²SCAN relaxation of the stack in the DFT code, 10 runs (385 atoms): 357 to 681 s each on 16 vCPUs (AMD EPYC, Intel Xeon)."]}